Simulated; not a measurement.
{"formula": "CaAs", "space_group": "P-62m", "property": "piezoelectric response", "method": {"name": "r²SCAN+rVV10, from the Berry phases and stresses of strained cells, the Born charges and the vibrations at Γ, at 0 K, with the response to a field in r²SCAN", "program": "dft", "known_error": "In our tests of r²SCAN on three crystals like wurtzite, d₃₃ was 2 to 20% from the measured one, and a soft crystal's coefficients, or those whose electrons' and atoms' parts largely cancel, can be much further off."}, "caution": "Some of these results are doubtful; see the notes after them.", "structure": {"cell": {"a": 7.831, "c": 5.884}, "sites": [["Ca", "3f", 0.3156, 0, 0], ["Ca", "3g", 0.6496, 0, 0.5], ["As", "2e", 0, 0, 0.2879], ["As", "4h", "1/3", "2/3", 0.2171]], "relaxed_in": "r²SCAN+rVV10", "starting_structure": "a measured one from the Crystallography Open Database"}, "values": {"largest_longitudinal_e_C_per_m2": null, "largest_longitudinal_d_pC_per_N": null, "largest_shear_d_pC_per_N": null, "size_of_hydrostatic_d_pC_per_N": null, "largest_longitudinal_g_mV_m_per_N": null, "largest_thickness_coupling_k2_percent": null, "largest_shear_thickness_coupling_k2_percent": null, "largest_clamped_film_e31f_C_per_m2": null, "largest_harvesting_figure_GPa": null, "e_C_per_m2": null, "d_pC_per_N": null}, "ground_state": {"method": "r²SCAN+rVV10", "program": "dft", "energy_above_hull_meV_per_atom": 0, "magnetic_order": "none"}, "notes_on_the_results": {"notes": ["No reliable coefficients were found. A strained cell's Berry phase couldn't be found, as happens where a gap nearly closes.", "Its numbers would have been too unsure to count in any case. In r²SCAN+rVV10 the gap is only 0.07 eV, which is too small for us to rely on the response to a field.", "The remaining notes are on the crystal's structure and ground state.", "Learned potentials relaxed some other structures of this formula and put them higher, and DFT didn't calculate them, so one may still be lower.", "In r²SCAN+rVV10, a gap as narrow as this crystal's is often half the real one, or less."]}, "run_times": {"this_property": ["r²SCAN+rVV10 finite-difference Γ-point phonons with their ground state (12 atoms, 96 k-points): 69 s on 16 vCPUs (AMD EPYC).", "r²SCAN DFPT permittivity and Born charges with their ground state (12 atoms, 96 k-points, 891-point k-mesh for the density and further k-points of its own for the field's response): 3.4 min on 16 vCPUs (AMD EPYC).", "r²SCAN+rVV10 single point with Berry-phase polarisation (12 atoms, 150 k-points): 52 s on 4 vCPUs (AMD EPYC).", "r²SCAN+rVV10 single point with Berry-phase polarisation, stopped by an error, 2 runs (12 atoms, 150 k-points): 13 to 23 s each on 16 vCPUs (AMD EPYC).", "Together these used 86 vCPU-minutes."]}}